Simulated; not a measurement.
{"formula": "Sc3As2Te", "space_group": "P6_3/mmc", "property": "relaxed structure and formation energy", "method": {"name": "r²SCAN", "program": "dft", "known_error": "On compounds other than oxides and halides in our tests, it missed measured formation enthalpies by 0.06 eV per atom and volumes by 1.6% on average. Its competing phases and elements may have used any of our builds. Put on one zero, their energies agreed within 0.13 meV per atom in nine of ten, but about one magnetic run in fifty ended in another state."}, "notes": ["A learned potential took the relaxation's first steps, and DFT finished it. No distortion of lower symmetry was looked for, except any that an order of spins or orbitals brings, so the crystal may be unstable against one.", "The values with spin–orbit coupling rest on a further run, with no atom moved. All the others leave it out.", "The hull is built from a list of measured and predicted phases of these elements, in the same method. Most of those were relaxed by a learned potential and then loosely by DFT, which in a few left the potential's cell as it was.", "In our tests the cohesive energies of 22 transition metals missed by 0.4 eV per atom on average, and a compound carries its elements' errors in proportion.", "The states at the Fermi level are averaged over about 0.1 eV.", "A label such as Sc1 counts that element's sites, in the structure's order.", "The formation energy is relative to hcp Sc (ferromagnetic in r²SCAN, unlike the real metal; the moments lower that metal by about 40 meV per Sc atom), black As (not its usual form) and trigonal Te.", "Our list of phases has no other structure of this formula, so none was compared."], "values": {"formation_energy_eV_per_atom": -1.576, "energy_above_hull_meV_per_atom": 0, "cohesive_energy_eV_per_atom": 4.92, "band_gap_eV": 0.0, "states_at_fermi_level_per_eV_per_atom": 0.3, "unenhanced_sommerfeld_coefficient_mJ_per_K2_per_mol_of_atoms": 0.7, "density_g_per_cm3": 5.18, "volume_Å3_per_atom": 22.04, "magnetic_order": "none", "formation_energy_with_spin_orbit_eV_per_atom": -1.573, "band_gap_with_spin_orbit_eV": 0.0, "states_at_fermi_level_with_spin_orbit_per_eV_per_atom": 0.3, "dimensions_of_bonding": 3, "is_polar": false, "nearest_neighbours_Å": {"Sc–As": 2.68, "Sc–Te": 2.99}, "neighbours": {"Sc1": "6 As at 2.76 Å [ScAs₆ octahedron]", "Sc2": "3 As at 2.68 Å and 3 Te at 2.99 Å [ScAs₃Te₃ octahedron, angles 83 to 95°]", "As": "6 Sc (3 at 2.68 and 3 at 2.76 Å)", "Te": "6 Sc at 2.99 Å"}, "shortest_distances_of_other_pairs_Å": {"Sc–Sc": 3.74}, "lowest_mixture_of_other_formulas": [{"formula": "Sc4As3Te", "space_group": "P6_3/mmc", "share_of_atoms": 0.667, "formation_energy_eV_per_atom": -1.579, "structure_is_by_analogy": true}, {"formula": "Sc2AsTe", "space_group": "P6_3/mmc", "share_of_atoms": 0.333, "formation_energy_eV_per_atom": -1.547, "structure_is_by_analogy": true}], "energy_above_that_mixture_meV_per_atom": -7}, "structure": {"cell": {"a": 3.955, "c": 19.525}, "sites": [["Sc", "2a", 0, 0, 0], ["Sc", "4f", "1/3", "2/3", 0.1514], ["As", "4f", "1/3", "2/3", 0.5795], ["Te", "2b", 0, 0, 0.25]], "relaxed_in": "r²SCAN", "before_relaxation": {"source": "a guess, made by putting other elements into another crystal's structure, and relaxing or resizing it with learned potentials", "space_group": "P6_3/mmc", "cell": {"a": 3.943, "c": 19.686}, "sites": [["Sc", "2a", 0, 0, 0], ["Sc", "4f", "1/3", "2/3", 0.1515], ["As", "4f", "1/3", "2/3", 0.5801], ["Te", "2b", 0, 0, 0.25]]}}, "notes_on_the_results": {"notes": ["Through its 6 As, Sc1 shares edges with 12 Sc, and corners with 6 Sc (Sc–As–Sc 177°). Through its 3 As and 3 Te, Sc2 shares a face with 1 Sc, edges with 9 Sc, and corners with 9 Sc (Sc–As/Te–Sc 135 to 177°).", "The relaxed crystal is itself among the listed phases, one built by analogy with a form of Sc₃P₂Te.", "No lower state came from starting with parallel spins.", "Its electrons could fill whole bands, but these overlap the next by at least 1.42 eV."]}, "run_times": {"relaxation_and_ground_state": ["The learned potential PET-MAD, first guess at the structure, which DFT may not use (12 atoms): 12 s on 4 vCPUs (AMD EPYC).", "r²SCAN single point, 5 runs (12 atoms): from 13 s (162 k-points, light settings) to 24 s (507 k-points) on 4 vCPUs (AMD EPYC), summing to 97 s.", "r²SCAN relaxation (12 atoms, 200 k-points, 4 steps): 9 s on 16 vCPUs (AMD EPYC).", "r²SCAN single point with band energies (12 atoms, 200 k-points, bands at 114 k-points): 13 s on 16 vCPUs (AMD EPYC).", "r²SCAN single point with density of states (12 atoms, 128 k-points, 1,024-point k-mesh for the density of states): 8 s on 16 vCPUs (AMD EPYC).", "r²SCAN+SOC single point with density of states (12 atoms, 128 k-points, 1,024-point k-mesh for the density of states): 32 s on 16 vCPUs (AMD EPYC).", "Together these used 24 vCPU-minutes."]}}